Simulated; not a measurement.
{"formula": "C15H10CdO6", "space_group": "P2/c", "property": "point defect", "of": {"defect": "S on O's site", "site": ["O", "4g", 0.147, 0.1349, 0.435]}, "method": {"name": "HSE06 supercell at one k-point, with the atoms held where r²SCAN+rVV10 left them after a search in PBEsol, and corrected for its size", "program": "VASP 6.6.1, with our DFT code for the band gap and the permittivities, and pydefect 0.10.1 for the correction", "known_error": "This sort of defect wasn't checked systematically, but donors' levels deeper than 0.1 eV were 0.3 eV from measured ones on average, and anion vacancies' 0.5 eV; it binds localised holes less deeply than our study in r²SCAN, by up to 2 eV in the widest gaps."}, "notes": ["Charges from +2 to −2 were calculated, in a supercell of 128 atoms whose images lie 9.2 Å apart. There, at one mean-value k-point, away from Γ, VASP relaxed 16 defect structures with PBEsol, and then, with r²SCAN+rVV10, the best at each charge that the defect held. A relaxation stops, often at its first step in the second functional, once it is predicted to gain under 4 meV more in the first or 8 meV in the second, and that gain is counted. One that runs out of steps may have up to 50 meV left. The size correction (after Kumagai and Oba) uses a static permittivity of 4.4 to 6.8 by axis. Of three sites it is on the one that is lowest at a charge of 0, by 0.24 and 0.68 eV in PBEsol. Its other charges were started only there, and on another site its levels may differ. Of the four sites that O has, only three were calculated.", "An electron that might trap itself beside it wasn't sought.", "The remaining notes are on the crystal's structure and ground state.", "The gap in r²SCAN+rVV10 is typically 20 to 30% too narrow, by our tests."], "caution": "Some of these results are doubtful; see the notes after them.", "structure": {"cell": {"a": 14.846, "b": 6.316, "c": 6.712, "beta": 102.76}, "sites": [["Cd", "2e", 0, 0.1551, 0.25], ["H", "4g", 0.0382, 0.3981, 0.8491], ["H", "4g", 0.1816, 0.4571, 0.1354], ["H", "4g", 0.3149, 0.1041, 0.4844], ["H", "4g", 0.3344, 0.3708, 0.7495], ["H", "4g", 0.4662, 0.0673, 0.0954], ["C", "2f", 0.5, 0.475, 0.25], ["C", "4g", 0.1487, 0.0574, 0.9842], ["C", "4g", 0.239, 0.1649, 0.0539], ["C", "4g", 0.2442, 0.3725, 0.1276], ["C", "4g", 0.3196, 0.0559, 0.0435], ["C", "4g", 0.3294, 0.4683, 0.1925], ["C", "4g", 0.4047, 0.1526, 0.1081], ["C", "4g", 0.4108, 0.3589, 0.1856], ["O", "2e", 0, 0.5066, 0.25], ["O", "2f", 0.5, 0.6692, 0.25], ["O", "4g", 0.0735, 0.1624, 0.9694], ["O", "4g", 0.147, 0.1349, 0.435]], "relaxed_in": "r²SCAN+rVV10", "starting_structure": "a measured one from the Crystallography Open Database"}, "values": {"stable_charges": null, "transition_levels": null}, "ground_state": {"method": "r²SCAN+rVV10", "program": "our DFT code", "energy_above_hull_meV_per_atom": 177, "magnetic_order": "none"}, "notes_on_the_results": {"notes": ["VASP then ran HSE06 on two of the defect's structures and on the perfect cell, with the atoms held. Those are the states that were stable in r²SCAN or might become so, and the hybrid hasn't tested any other charge. The valence-band top is the perfect cell's highest level, moved by r²SCAN's step from its k-point to the true top, and the gap of 3.3 eV is HSE06's by our DFT code.", "Its levels in HSE06 aren't settled, since the study in r²SCAN, with self-interaction taken out, traps a hole on it, and the hybrid binds it less than that study does, and by under 0.6 eV if at all, on a structure from that study.", "Counting from the valence-band top, the study from r²SCAN+rVV10's energies, in the same gap, has (+1/0) at 0.63 eV. That study's energy at a charge of +1 isn't plain r²SCAN's, whose self-interaction tends to spread a carrier. The trapped hole's energy is taken from its orbital, as calculated in the same structure without that carrier.", "These further numbers aren't settled. By HSE06's own states, at +1 and 0, (+1/0) lies 0.06 eV inside the valence band, and the charge is 0 throughout the gap.", "The remaining notes are on the crystal's structure and ground state.", "Its volume ends 7% smaller and its cell's c ends 6% shorter than in the measured structure from which it began. The calculation leaves out thermal and zero-point expansion."]}, "run_times": {"this_property": ["Our DFT code, r²SCAN single point, 2 runs (64 atoms): 11 s (18 k-points) and 22 s (72 k-points) on 16 vCPUs (AMD EPYC).", "Our DFT code, r²SCAN single point with band energies, 3 runs (64 atoms): from 14 s (18 k-points, bands at 22 k-points) to 28 s (18 k-points, bands at 56 k-points) on 16 vCPUs, summing to 63 s.", "Our DFT code, HSE06 single point with band energies (64 atoms, 18 k-points, bands at 2 k-points): 3.5 min on 32 vCPUs (Intel Xeon).", "Our DFT code, r²SCAN DFPT Γ-point phonons, permittivity and Born charges with their ground state (64 atoms, 32 k-points, further k-points of its own for the field's response): 5.3 min on 16 vCPUs (Intel Xeon).", "pydefect, finite-size charge corrections, 29 runs: 2 to 19 s each on 4 vCPUs, summing to 3.6 min.", "Its runs, timed or not, include those on the perfect crystal, and the semilocal search for the defect's structures."]}}